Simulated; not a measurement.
{"formula": "Rb2EuBr4", "space_group": "Pbam", "property": "magnetic ordering temperature, exchange couplings and magnons", "method": {"name": "r²SCAN+U (U = 5.4 eV on Eu) linear response, with a classical Monte Carlo", "program": "The DFT code and UppASD 6.0.2", "known_error": "It gave 0.5 to 2.9 times the measured one, and came within a quarter for none."}, "notes": ["These values belong to the calculated collinear order, which may well not be the real one, and another order would have others.", "The spins are turned slightly, with all the electrons free to relax, and the energy is mapped on E = −Σ J e·e over pairs of unit vectors, so a positive J favours parallel spins.", "The Curie–Weiss temperature is much rougher than an ordering temperature, and can have the wrong sign where couplings compete.", "A coupling's neighbours are the number of such pairs that an atom of its first site has, on average.", "With the same couplings, quantum spins S would have mean-field and Curie–Weiss temperatures (S + 1)/S times as large as these classical ones.", "The model leaves out the spins' dipolar energy, which matters where they order at a few kelvin.", "With a U the couplings and magnons may still be too strong. Classical spins order too low, which can hide that in the temperature.", "The remaining notes are on the crystal's structure and ground state.", "r²SCAN can make the volume of a compound of divalent Eu 5% too small.", "r²SCAN puts europium's filled 4f states too high, so the real gap may be much wider than r²SCAN's.", "r²SCAN+rVV10 can choose the wrong magnetic order, or give one to a crystal that really has none."], "caution": "The crystal's structure or ground state is in some doubt; see the notes after the results.", "values": {"curie_temperature_K": 0.14, "mean_field_temperature_K": 0.24, "curie_weiss_temperature_K": 0.24, "model_keeps_the_order": true, "magnon_bandwidth_meV": 0.043, "spin_wave_stiffness_meV_Å2": 0.086, "exchange_stiffness_pJ_per_m": 0.0, "mean_spins_with_what_they_induce_μB": {"Eu": 7.0}, "chief_couplings": [{"pair": "Eu–Eu", "distance_Å": 4.67, "neighbours": 2, "J_meV": 0.02}]}, "structure": {"cell": {"a": 8.467, "b": 13.425, "c": 4.669}, "sites": [["Rb", "4g", 0.0809, 0.3204, 0], ["Eu", "2b", 0, 0, 0.5], ["Br", "4g", 0.221, 0.0525, 0], ["Br", "4h", 0.1365, 0.7963, 0.5]], "relaxed_in": "r²SCAN+rVV10", "starting_structure": "a guess, made by putting other elements into another crystal's structure, and relaxing or resizing it with learned potentials"}, "ground_state": {"method": "r²SCAN+rVV10", "program": "dft", "energy_above_hull_meV_per_atom": 17, "magnetic_order": "ferromagnetic", "kind_of_order_is_decided_in_this_method": false}, "notes_on_the_results": {"notes": ["Europium's couplings are weak, so they can be sensitive to the PAW data, to the U, and to the orbitals on which that acts, which here are orthogonalised pseudo-atomic ones.", "In this calculation it is an insulator.", "All of one atom's couplings add up to: Eu +0.06 meV. The model fades them out between 7 and 14 Å, and each sum is of the faded ones, though the chief couplings are given whole. Couplings that aren't listed change these sums markedly.", "In the model this order is stable against every small turn, so no spiral, canting or other order lies lower.", "The magnons are from linear spin-wave theory without anisotropy. Their stiffness is the geometric mean of three principal values that run from 0.06 to 0.12 meV Å².", "The response is on a k-mesh of 54 points, with a smearing of 0.05 eV.", "The remaining notes are on the crystal's structure and ground state.", "The magnetic order is undecided, since the lowest states are too close to rank with confidence.", "The gap depends on the order: in r²SCAN+rVV10 and on the same k-points, another state, with opposed spins and no net moment, has a gap that is 0.08 eV wider."]}, "run_times": {"this_property": ["r²SCAN+U single point (14 atoms, 30 k-points, spin-polarised, light settings): 27 s on 4 vCPUs (Intel Xeon).", "r²SCAN+U single point with exchange couplings (14 atoms, 54 k-points, spin-polarised): 6.2 min on 8 vCPUs (Intel Xeon).", "UppASD, classical Heisenberg Monte Carlo temperature scan with the model's ground state and spin waves (2 spins and 36 couplings per cell, supercells of some thousands of spins): 76 s on 2 vCPUs (AMD EPYC).", "Together these used 54 vCPU-minutes."]}}